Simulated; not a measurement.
{"formula": "Ba2MgAsP", "space_group": "Cmc2_1", "property": "refractive index and optical absorption", "method": {"name": "r²SCAN+rVV10 by independent particles, moved to HSE06's gap, without excitons, local fields, phonons or spin–orbit coupling", "program": "dft", "known_error": "In our tests on 54 crystals with direct gaps over 1.2 eV, it missed the refractive index measured below the gap by 3% on average, while Abbe numbers were about a quarter too high, and absorption near the edge was often only half the measured."}, "notes": ["The onsets share the error of HSE06's gap. In our tests on 150 semiconductors to which it gave 1 to 4 eV, HSE06 missed the measured gap by 0.3 eV on average, and was up to about 1 eV too narrow in ionic ones.", "Coordinates of k are in the reciprocal axes of the conventional cell."], "caution": "Some of these results are doubtful; see the notes after them.", "values": {"refractive_index_at_long_wavelengths": 2.8, "electronic_permittivity": 7.86, "refractive_index_at_589_nm": 3.39, "refractive_index_at_589_nm_by_polarisation": {"along a": 3.35, "along b": 3.36, "along c": 3.47}, "birefringence_at_long_wavelengths": 0.088, "birefringence_at_589_nm": 0.127, "abbe_number": null, "onset_of_direct_absorption_at_1_per_μm_eV": 1.64, "onset_above_band_gap_eV": 0.23, "onset_of_direct_absorption_at_10_per_μm_eV": 2.33, "direct_absorption_at_589_nm_per_μm": 4.6, "efficiency_of_an_ideal_solar_cell_0.5_μm_thick_by_direct_absorption_percent": 23.2}, "structure": {"cell": {"a": 4.509, "b": 17.039, "c": 8.137}, "sites": [["Ba", "4a", 0, 0.0446, 0], ["Ba", "4a", 0, 0.2064, 0.3359], ["Mg", "4a", 0, 0.4058, 0.1432], ["As", "4a", 0, 0.4427, 0.8047], ["P", "4a", 0, 0.1666, 0.7128]], "relaxed_in": "r²SCAN+rVV10", "starting_structure": "a calculated one from the Open Quantum Materials Database"}, "ground_state": {"method": "r²SCAN+rVV10", "program": "dft", "energy_above_hull_meV_per_atom": 1, "magnetic_order": "none"}, "notes_on_the_results": {"notes": ["Every transition is moved up by 0.31 eV, which makes the least direct gap 1.60 eV, as in HSE06. The band gap in HSE06 is 1.41 eV, and without phonons nothing is absorbed between the two.", "The transition across r²SCAN+rVV10's least direct gap, at the zone-boundary point k = (0, 1, 0), is weak: its Kane energy 2|p|²/m is 0.50 eV, as a mean over polarisations (1.5 along a, 0.00 along b and 0.00 along c). The first transition at that point whose mean Kane energy is 1 eV or more lies 0.89 eV higher.", "Some polarisation reaches 1 per μm at 1.60 eV, and at 1.94 eV all of them do, a spread of 0.33 eV. By axis, it is first reached at 1.60 eV along a, 1.94 eV along b and 1.84 eV along c.", "Up to 9 eV, the mean ε₂, smoothed, has a peak of 11 at 4.7 eV.", "Light of 589 nm lies above the direct gap, so the index there is the real part of a complex one, which we haven't tested and which can change fast with the wavelength. The mean index rises by 0.4031 from 656 to 486 nm, for an Abbe number of 5.9, which doesn't count, since the crystal absorbs at or near those wavelengths.", "Sunlight (AM1.5G) offers 32.6 mA/cm² above the band gap of 1.41 eV, of which a film 500 nm thick on a mirror, with no reflection at its front, absorbs 22.9 by direct transitions. With only the radiative loss of a perfect absorber with that gap, a film's efficiency would be 23.2%.", "The remaining notes are on the crystal's structure and ground state.", "At its size, the gap in r²SCAN+rVV10 is typically 20 to 40% too narrow, by our tests, and can be under half the real one."]}, "run_times": {"this_property": ["HSE06 single point with band energies (10 atoms, 48 k-points, bands at 1 k-point): 31 s on 16 vCPUs (AMD EPYC).", "r²SCAN+rVV10 single point with independent-particle optics, 2 runs (10 atoms, 48 k-points): 32 s (1 k-point for the optics, 37 empty bands) and 6.6 min (75 empty bands) on 4 vCPUs (AMD EPYC).", "Together these used 37 vCPU-minutes."]}}